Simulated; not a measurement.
{"formula": "LiMgAlH6", "space_group": "P321", "property": "electric field gradients and quadrupole couplings", "method": {"name": "r²SCAN", "program": "dft", "known_error": "In our tests on 74 crystals, 83 quadrupole couplings of various elements lay typically 10% from the measured ones, and within 25% four times in five, though small ones can be far off."}, "notes": ["The gradients are for atoms at rest. Vzz is the tensor's principal value of largest size. A coupling is the size of eQVzz/h, for the isotope's tabulated quadrupole moment Q (Stone, IAEA, INDC(NDS)-0833, 2021). A site's number counts its element's sites in the structure's order.", "Our tests had no ²H.", "The remaining notes are on the crystal's structure and ground state.", "The gap in r²SCAN is typically 20 to 30% too narrow, by our tests."], "caution": "Some of these results are doubtful; see the notes after them.", "structure": {"cell": {"a": 7.949, "c": 4.348}, "sites": [["Li", "3e", 0.2955, 0, 0], ["Mg", "3f", 0.6374, 0, 0.5], ["Al", "1b", 0, 0, 0.5], ["Al", "2d", "1/3", "2/3", 0.0034], ["H", "6g", 0.0941, 0.8852, 0.2812], ["H", "6g", 0.127, 0.5461, 0.2294], ["H", "6g", 0.2222, 0.7625, 0.7789]], "relaxed_in": "r²SCAN", "starting_structure": "a calculated one from the Materials Project"}, "values": {"sites": {"Li": {"Vzz_1e21_V_per_m2": -0.025, "asymmetry": 0.1, "isotope": "7Li", "quadrupole_coupling_size_MHz": 0.024, "highest_NQR_line_MHz": 0.012}, "Mg": {"Vzz_1e21_V_per_m2": 0.35, "asymmetry": 0.04, "isotope": "25Mg", "quadrupole_coupling_size_MHz": 1.68, "highest_NQR_line_MHz": 0.503}, "Al1": {"Vzz_1e21_V_per_m2": 0.36, "asymmetry": 0.0, "Vzz_axis": "along c", "isotope": "27Al", "quadrupole_coupling_size_MHz": 1.29, "highest_NQR_line_MHz": 0.388}, "Al2": {"Vzz_1e21_V_per_m2": 0.35, "asymmetry": 0.0, "Vzz_axis": "along c", "isotope": "27Al", "quadrupole_coupling_size_MHz": 1.25, "highest_NQR_line_MHz": 0.375}, "H1": {"Vzz_1e21_V_per_m2": -0.61, "asymmetry": 0.84, "isotope": "2H", "quadrupole_coupling_size_MHz": 0.042, "highest_NQR_line_MHz": 0.041}, "H2": {"Vzz_1e21_V_per_m2": 0.78, "asymmetry": 0.52, "isotope": "2H", "quadrupole_coupling_size_MHz": 0.054, "highest_NQR_line_MHz": 0.048}, "H3": {"Vzz_1e21_V_per_m2": 0.73, "asymmetry": 0.62, "isotope": "2H", "quadrupole_coupling_size_MHz": 0.05, "highest_NQR_line_MHz": 0.046}}}, "ground_state": {"method": "r²SCAN", "program": "dft", "energy_above_hull_meV_per_atom": 0, "magnetic_order": "none"}, "notes_on_the_results": {"notes": ["By Löwdin's projections, Al1's p orbital along the axis of Vzz holds 0.67 electrons, and the two across it 0.72 each on average; Al2's p orbital along the axis of Vzz holds 0.68 electrons, and the two across it 0.70 each on average. These counts move charge from anions to cations, so they compare only between sites with like neighbours, and to about 0.03 electron. In our tests an imbalance of under 0.2 electron followed the gradient poorly.", "Where the asymmetry is near 1, Vzz's sign and axis say little."]}, "run_times": {"this_property": ["r²SCAN single point with electric field gradients (27 atoms, 243 k-points): 4 s on 16 vCPUs (AMD EPYC).", "r²SCAN single point (27 atoms, 243 k-points): 6 s on 16 vCPUs (AMD EPYC).", "Together these used 2.7 vCPU-minutes."]}}